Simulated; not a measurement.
{"formula": "Ag5SbS4", "space_group": "Immm", "property": "relaxed structure and formation energy", "method": {"name": "r²SCAN", "program": "dft", "known_error": "On compounds other than oxides and halides in our tests, it missed measured formation enthalpies by 0.06 eV per atom and volumes by 1.6% on average. Its competing phases and elements may have used any of our builds. Put on one zero, their energies agreed within 0.13 meV per atom in nine of ten, but about one magnetic run in fifty ended in another state."}, "notes": ["A learned potential took the relaxation's first steps, and DFT finished it. No distortion of lower symmetry was looked for, except any that an order of spins or orbitals brings, so the crystal may be unstable against one.", "The values with spin–orbit coupling rest on a further run, with no atom moved. All the others leave it out.", "The hull is built from a list of measured and predicted phases of these elements, in the same method. Most of those were relaxed by a learned potential and then loosely by DFT, which in a few left the potential's cell as it was.", "In our tests the cohesive energies of 22 transition metals missed by 0.4 eV per atom on average, and a compound carries its elements' errors in proportion.", "A label such as Ag1 counts that element's sites, in the structure's order.", "The formation energy is relative to fcc Ag, rhombohedral Sb and orthorhombic S₈.", "r²SCAN puts Cu's and Ag's filled d levels too high, so such a compound's gap is typically 0.6 to 1.1 eV too narrow, and can close."], "caution": "Some of these results are doubtful; see the notes after them.", "values": {"formation_energy_eV_per_atom": -0.084, "energy_above_hull_meV_per_atom": 107, "cohesive_energy_eV_per_atom": 2.95, "band_gap_eV": 0.11, "gap_is_direct": false, "least_direct_gap_eV": 0.88, "density_g_per_cm3": 6.24, "volume_Å3_per_atom": 21.01, "magnetic_order": "none", "formation_energy_with_spin_orbit_eV_per_atom": -0.078, "band_gap_with_spin_orbit_eV": 0.08, "least_direct_gap_with_spin_orbit_eV": 0.86, "dimensions_of_bonding": 3, "is_polar": false, "nearest_neighbours_Å": {"Ag–S": 2.52, "Sb–S": 2.74}, "neighbours": {"Ag1": "4 S at 2.65 Å [AgS₄ square, angles 83 to 97°]", "Ag2": "4 S (1 at 2.52, 1 at 2.56 and 2 at 2.81 Å) and 2 Ag at 2.86 Å [AgS₄, with angles of 90, 93, 115 and 139°]", "Sb": "6 S (2 at 2.74 and 4 at 2.77 Å) [SbS₆ octahedron]", "S1": "4 Ag (2 at 2.56 and 2 at 2.65 Å) and 2 Sb at 2.77 Å", "S2": "6 Ag (2 at 2.52 and 4 at 2.81 Å) and 1 Sb at 2.74 Å"}, "shortest_distances_of_other_pairs_Å": {"Ag–Sb": 3.69, "Sb–Sb": 3.97}, "lowest_mixture_of_other_formulas": [{"formula": "Ag3SbS3", "space_group": "P2_1/c", "share_of_atoms": 0.7, "formation_energy_eV_per_atom": -0.218, "structure_is_from": "the Materials Project"}, {"formula": "Ag2S", "space_group": "Cmcm", "share_of_atoms": 0.3, "formation_energy_eV_per_atom": -0.125, "structure_is_from": "the Materials Project"}], "energy_above_that_mixture_meV_per_atom": 107}, "measured": ["Measured on Ag5SbS4 (stephanite, Cmc21): band gap 1.62 eV (powder, diffuse reflectance spectroscopy).", "Measured on Ag5SbS4 (stephanite, Cmc21): band gap 1.6 eV.", "Measured on Ag5SbS4 (stephanite, Cmc21): density 6.25 g/cm³ (specific gravity).", "Measured on Ag5SbS4 (stephanite, orthorhombic, Cmc21): density 6.25 g/cm³.", "Measured on Ag5SbS4 (stephanite, Cmc21): density 6.2 g/cm³ (specific gravity of mineral).", "Measured on Ag5SbS4 (Cmc21): volume 20.87 Å³/atom (diffraction).", "Measured on Ag5SbS4 (Cmc21): volume 20.80 Å³/atom (diffraction)."], "structure": {"cell": {"a": 3.969, "b": 7.39, "c": 14.326}, "sites": [["Ag", "2a", 0, 0, 0], ["Ag", "8l", 0, 0.2689, 0.3212], ["Sb", "2d", 0.5, 0, 0.5], ["S", "4h", 0, 0.2619, 0.5], ["S", "4j", 0.5, 0, 0.3085]], "relaxed_in": "r²SCAN", "before_relaxation": {"source": "a calculated one from the Alexandria database", "space_group": "Immm", "cell": {"a": 4.014, "b": 7.396, "c": 14.427}, "sites": [["Ag", "2a", 0, 0, 0], ["Ag", "8l", 0, 0.2648, 0.3213], ["Sb", "2d", 0.5, 0, 0.5], ["S", "4h", 0, 0.2625, 0.5], ["S", "4j", 0.5, 0, 0.3085]]}}, "notes_on_the_results": {"notes": ["With a gap as narrow as this crystal's, r²SCAN can put the wrong valley lowest, as it does in Ge.", "Through its 4 S, Ag1 shares edges with 2 Ag and 2 Sb, and corners with 8 Ag (Ag–S–Ag 89°) and 4 Sb. Through its 4 S, Ag2 shares edges with 3 Ag and 2 Sb, and corners with 12 Ag (Ag–S–Ag 85 to 178°) and 1 Sb. Through its 6 S, Sb shares edges with 10 Ag and 2 Sb, and corners with 8 Ag.", "Another structure of this formula, a measured one (COD 9013429) in space group Cmc2_1, lies 98 meV per atom below the crystal. That structure has a formation energy of −0.182 eV per atom and 21.3 Å³ per atom, and is listed with 20 atoms in its primitive cell. On its own mesh of k-points, that structure's gap is 1.0 eV in r²SCAN.", "No moments survive from a start with parallel spins.", "The band gap is indirect, from a point near k = (0.2, 0.49, 0) to the zone-boundary point k = (0, 0.5, 0.5). The least direct gap lies at a point near k = (0, 0, 0.39). Here k is in the reciprocal axes of the conventional cell."]}, "run_times": {"relaxation_and_ground_state": ["The learned potential PET-MAD, first guess at the structure, which DFT may not use (10 atoms): 12 s on 4 vCPUs (Intel Xeon).", "r²SCAN single point, 5 runs (10 atoms): from 7 s (60 k-points, light settings) to 22 s (192 k-points) on 4 vCPUs (Intel Xeon), summing to 69 s.", "r²SCAN relaxation (10 atoms, 80 k-points, 5 steps): 17 s on 4 vCPUs (Intel Xeon).", "r²SCAN single point with band energies (10 atoms, 135 k-points, bands at 137 k-points): 8 s on 16 vCPUs (AMD EPYC).", "r²SCAN single point with band energies (10 atoms, 135 k-points, bands at 54 k-points): 20 s on 4 vCPUs (Intel Xeon).", "r²SCAN+SOC single point with band energies (10 atoms, 60 k-points, bands at 11 k-points): 11 s on 16 vCPUs (Intel Xeon).", "Together these used 13 vCPU-minutes."]}}